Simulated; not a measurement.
{"formula": "Ba4Ag2Au5", "space_group": "P2/m", "property": "relaxed structure and formation energy", "method": {"name": "r²SCAN", "program": "our DFT code", "known_error": "On alloys and other crystals with few anions or none in our tests, it missed measured formation enthalpies by 0.05 eV per atom and volumes by 1.5% on average. Its competing phases and elements may have used any of our builds. Put on one zero, their energies agreed within 0.13 meV per atom in nine of ten, but about one magnetic run in fifty ended in another state."}, "notes": ["A learned potential took the relaxation's first steps, and DFT finished it. No distortion of lower symmetry was looked for, except any that an order of spins or orbitals brings, so the crystal may be unstable against one.", "The values with spin–orbit coupling rest on a further run, with no atom moved. All the others leave it out. In our tests on six compounds, our DFT code and VASP differed by 0.01 eV per atom on average in the coupling's effect on the formation energy.", "The hull is built from a list of measured and predicted phases of these elements, in the same method. Most of those were relaxed by a learned potential and then loosely by DFT, which in a few left the potential's cell as it was.", "In our tests the cohesive energies of 22 transition metals missed by 0.4 eV per atom on average, and a compound carries its elements' errors in proportion.", "The states at the Fermi level are averaged over about 0.1 eV.", "A label such as Ba1 counts that element's sites, in the structure's order.", "The formation energy is relative to bcc Ba, fcc Ag and fcc Au.", "Our list of phases has no other structure of this formula, so none was compared."], "values": {"formation_energy_eV_per_atom": -0.638, "energy_above_hull_meV_per_atom": 47, "cohesive_energy_eV_per_atom": 3.46, "band_gap_eV": 0.0, "states_at_fermi_level_per_eV_per_atom": 0.29, "unenhanced_sommerfeld_coefficient_mJ_per_K2_per_mol_of_atoms": 0.68, "density_g_per_cm3": 8.77, "volume_Å3_per_atom": 30.12, "magnetic_order": "none", "formation_energy_with_spin_orbit_eV_per_atom": -0.619, "band_gap_with_spin_orbit_eV": 0.0, "states_at_fermi_level_with_spin_orbit_per_eV_per_atom": 0.31, "dimensions_of_bonding": 3, "is_polar": false, "nearest_neighbours_Å": {"Ag–Ag": 2.68, "Ag–Au": 2.75, "Ba–Au": 3.31}, "neighbours": {"Ba1": "8 Au (6 at 3.40 to 3.54 and 2 at 4.33 Å), 4 Ag (2 at 3.56 and 2 at 3.65 Å) and 2 Ba at 4.25 Å", "Ba2": "8 Au at 3.31 to 3.52 Å and 2 Ag at 3.48 Å", "Ag": "1 Ag at 2.68 Å, 2 Au at 2.75 and 2.76 Å and 6 Ba (2 at 3.48, 2 at 3.56 and 2 at 3.65 Å)", "Au1": "8 Ba (4 at 3.31 and 4 at 4.33 Å) and 4 Au (2 at 3.43 and 2 at 3.65 Å) [2 more Au at 4.25 Å]", "Au2": "1 Ag at 2.75 Å, 1 Au at 2.80 Å (Ag–Au–Au 120°) and 6 Ba (2 at 3.38, 2 at 3.40 and 2 at 3.54 Å)", "Au3": "1 Ag at 2.76 Å, 2 Au at 2.89 and 3.43 Å and 6 Ba (2 at 3.34, 2 at 3.43 and 2 at 3.52 Å)"}, "lowest_mixture_of_other_formulas": [{"formula": "Ba2AgAu3", "space_group": "Fmmm", "share_of_atoms": 0.545, "formation_energy_eV_per_atom": -0.703, "structure_is_from": "Alexandria"}, {"formula": "BaAgAu", "space_group": "P-6m2", "share_of_atoms": 0.273, "formation_energy_eV_per_atom": -0.58, "structure_is_from": "OQMD"}, {"formula": "BaAu", "space_group": "Pnma", "share_of_atoms": 0.182, "formation_energy_eV_per_atom": -0.789, "structure_is_from": "the Materials Project"}], "energy_above_that_mixture_meV_per_atom": 47}, "structure": {"cell": {"a": 8.252, "b": 4.247, "c": 9.466, "beta": 92.68}, "sites": [["Ba", "2m", 0.2263, 0, 0.3559], ["Ba", "2m", 0.2617, 0, 0.8699], ["Ag", "2n", 0.4274, 0.5, 0.6239], ["Au", "1b", 0, 0.5, 0], ["Au", "2n", 0.0944, 0.5, 0.627], ["Au", "2n", 0.3982, 0.5, 0.1202]], "relaxed_in": "r²SCAN", "before_relaxation": {"source": "a calculated one from the Alexandria database", "space_group": "P2/m", "cell": {"a": 8.392, "b": 4.256, "c": 9.575, "beta": 92.44}, "sites": [["Ba", "2m", 0.2275, 0, 0.3579], ["Ba", "2m", 0.2626, 0, 0.8699], ["Ag", "2n", 0.4246, 0.5, 0.6236], ["Au", "1b", 0, 0.5, 0], ["Au", "2n", 0.0911, 0.5, 0.629], ["Au", "2n", 0.3988, 0.5, 0.1209]]}}, "notes_on_the_results": {"notes": ["No lower state came from starting with parallel spins."]}, "run_times": {"relaxation_and_ground_state": ["The learned potential PET-MAD, first guess at the structure, which DFT may not use (11 atoms): 12 s on 4 vCPUs (AMD EPYC).", "Our DFT code, r²SCAN single point, 2 runs (11 atoms): 12 s (36 k-points, spin-polarised) and 12 s (96 k-points, light settings) on 4 vCPUs (AMD EPYC).", "Our DFT code, r²SCAN single point, 3 runs (11 atoms): from 5 s (96 k-points, spin-polarised, light settings) to 17 s (280 k-points) on 16 vCPUs, summing to 34 s.", "Our DFT code, r²SCAN relaxation, 2 runs (11 atoms): 23 s (120 k-points, 5 steps) and 35 s (280 k-points, 4 steps) on 16 vCPUs (Intel Xeon).", "Our DFT code, r²SCAN single point with band energies (11 atoms, 140 k-points, bands at 210 k-points): 23 s on 16 vCPUs (Intel Xeon).", "Our DFT code, r²SCAN single point with density of states (11 atoms, 72 k-points, 576-point k-mesh for the density of states): 18 s on 16 vCPUs (AMD EPYC).", "Our DFT code, r²SCAN+SOC single point with density of states (11 atoms, 72 k-points, 576-point k-mesh for the density of states): 2.1 min on 16 vCPUs (Intel Xeon).", "Together these used 71 vCPU-minutes."]}}